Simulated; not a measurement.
{"formula": "Cu6Sn5", "space_group": "C2/c", "property": "the elastic constants, and the bulk, shear and Young's moduli", "method": {"name": "small strains, starting from the crystal as relaxed in LAK", "program": "VASP 6.6.1", "run_in": "LAK", "as_run": ["VASP strained the relaxed crystal, in LAK."], "in_general": "The cell is strained slightly along each independent direction, its atoms are relaxed, and the elastic constants are read from the stresses, in the ground state's own method and magnetic order. The moduli are Hill's means for a dense polycrystal at 0 K. They say how a perfect crystal gives at first, and nothing of when it yields or breaks. Our DFT code, VASP or ABINIT gives the forces and stresses, and our own scripts fit the constants to them. Outside our DFT code they also relax the atoms, and they correct VASP's stress for its cutoff."}, "notes": ["VASP strained the relaxed crystal, in LAK."], "structure": {"cell": {"a": 11.241, "b": 7.443, "c": 10.053, "beta": 98.57}, "sites": [["Cu", "4a", 0, 0, 0], ["Cu", "4e", 0, 0.1616, 0.25], ["Cu", "8f", 0.1019, 0.4755, 0.2036], ["Cu", "8f", 0.193, 0.0043, 0.8914], ["Sn", "4e", 0, 0.801, 0.25], ["Sn", "8f", 0.1094, 0.3382, 0.4695], ["Sn", "8f", 0.2143, 0.1561, 0.1427]], "relaxed_in": "LAK", "starting_structure": "a measured one from the Crystallography Open Database"}, "values": {"bulk_modulus_in_GPa": null, "shear_modulus_in_GPa": null, "Young's_modulus_in_GPa": null}, "notes_on_the_results": {"notes": ["Stiffness: no result. A strained cell's calculation didn't finish."]}, "run_times": {"this_calculation": ["The learned potential PET-OMat, finite-difference Hessian to precondition DFT's relaxation, 7 runs (22 atoms): 14 to 17 s each on 4 vCPUs (AMD EPYC), summing to 1.8 min.", "VASP, LAK relaxation in a fixed cell for the elastic constants, 6 runs (22 atoms, 486 k-points): from 1.9 h (7 steps) to 11 h (17 steps) on 32 vCPUs, summing to 30 h.", "VASP, LAK relaxation in a fixed cell for the elastic constants, unfinished (22 atoms, 486 k-points): 13 h on 32 vCPUs (AMD EPYC).", "Together these used 1366 vCPU-hours."]}}